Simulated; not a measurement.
{"title": "Ligand exchange on a hydrogen-ended face, on Si₀.₅Ge₀.₅(100)-(2×1), with one H on each dimer atom: TiCl₄ binds at Si–H and loses Cl as HCl", "sort": "ligand exchange on a hydrogen-ended face", "process": "Steps of this sort occur in a precursor's half-cycle of atomic layer deposition. These molecules and this surface are one of many combinations that were calculated for comparison, and need not be a working process.", "equation": "Si–H* + TiCl₄ → Si–TiCl₃* + HCl", "notation": "A star marks what is bound to the surface.", "surface": "Si₀.₅Ge₀.₅(100)-(2×1), with one H on each dimer atom", "molecules": ["TiCl₄, titanium tetrachloride", "HCl, hydrogen chloride"], "series": [{"series": "on several surfaces: TiCl₄ binds at X–H and loses Cl as HCl", "what_changes": "the surface", "here": "Si₀.₅Ge₀.₅(100)-(2×1), with one H on each dimer atom"}, {"series": "on Si₀.₅Ge₀.₅(100)-(2×1), with one H on each dimer atom: MCl₄ binds at Si–H and loses Cl as HCl", "what_changes": "the central atom M", "here": "Ti"}, {"series": "on Si₀.₅Ge₀.₅(100)-(2×1), with one H on each dimer atom: TiL₄ binds at Si–H and loses L as HL", "what_changes": "the ligand L", "here": "Cl"}], "method": {"slab": "The slab was cut from the bulk crystal, with 7 atomic layers and an H-capped back. The lowest 2 layers and their H are held. The cell has r²SCAN+rVV10's own lattice constants. The alloy is one random arrangement, with each layer half Ge and every dimer Si–Ge, whereas Ge gathers at a real face. For this record DFT relaxed all but the 32 held atoms of the slab's 80 (Ge₂₈Si₂₈H₂₄), in a periodic cell of 11.07 by 11.07 Å at 90° (1.22 nm²) that is 27.5 Å high.", "dft": "Plane-wave PAW DFT in our DFT code, with a cutoff of 510 eV (around which the plane waves fade out), a 2×2 mesh of k-points shifted from Γ by 0.5 and 0.5 of a step, Gaussian smearing of 0.01 eV and a dipole correction. Each gas is one molecule in a box, at the same cutoff. Structures were converged on r²SCAN+rVV10's own forces, to 0.03 eV/Å unless a doubt says otherwise, by our optimiser, in which a learned potential only chooses the next point. Each energy is then a single point with a search for lower electronic states, magnetic ones included. The values in HSE06-D3(BJ), rev-vdW-DF2 and RPBE are such single points on r²SCAN+rVV10's structures, and not those methods' own minima or saddles. RPBE has no dispersion term, so can put a state that dispersion binds, as it does a large adsorbed molecule, far too high.", "search": "Paths were searched with the potential PET-MAD (PET-MAD-S 1.6, learned from r²SCAN without spin), with D3(BJ) added. From 6 choices of reacting atoms it relaxed 224 poses with the bonds half made, tried to climb from 32 of them to saddles, and drove the bonds from 20 other starts, and found 52 paths, repeats included. The choices were of these sorts: at a SiH bonded to three Ge, with that group's own hydrogen; at a SiH bonded to two Ge and one Si, with that group's own hydrogen; at a SiH bonded to one Ge and two Si, with that group's own hydrogen. A second learned potential made 149 further searches for saddles and relaxed 200 poses of the adsorbed gas. 9 of the lowest paths were then tried in DFT. The record gives one that runs downhill from the gas if there is one, and otherwise the lowest, preferring those without side reactions. Each saddle has a negative curvature in DFT, and was followed down on both sides. A lower path, or another reaction altogether, may exist. Any barrier between the gas and the path's start wasn't searched for in DFT.", "clusters": "A value “on a cluster” is the slab's in HSE06-D3(BJ), plus the named method's less HSE06-D3(BJ)'s on H10Cl4Ge3SiTi, which is cut from each structure around the reacting atoms, with H on its 8 cut bonds. A gas is its own cluster. Those runs are our DFT code's, all-electron and scalar-relativistic, with the functionals in x2c-TZVPPall with added diffuse functions, and with no counterpoise correction. CCSD(T) is on restricted Hartree–Fock orbitals, with a frozen core and frozen natural orbitals, in x2c-TZVPPall, and MP2 adds the step to x2c-QZVPPall with diffuse functions, without extrapolating. Whatever the cluster leaves out, such as most of a molecule's binding by dispersion, stays the hybrid's. As a test of the cut, the change from r²SCAN+rVV10 to HSE06-D3(BJ) in the barrier differs by 0.01 eV between cluster and slab, or 1% of that value.", "zero_point_terms": "They are harmonic, from the vibrations of 11 atoms at and around the reacting bonds, with all the others held. Each is for r²SCAN+rVV10's own states, and needn't suit a method whose value is between others.", "warnings": "The optimiser's points go through the program's interface for dynamics, which can warn of a trajectory's energy whenever the search jumps to an unrelated structure. A real change of electronic state at a given structure shows against its single point, and is then listed as a doubt."}, "known_errors": ["This sort of step hasn't been checked against measurements. Where 17 of our saddles' energies from the gas were set against experiments, mostly for small molecules on silicon and metals, r²SCAN+rVV10 was off by 0.38 eV on average (70% of their mean size), and too low in 16. On the same structures the error was 0.30 eV (55%) in rev-vdW-DF2, 0.28 eV (51%) in RPBE.", "In 97 random steps of this kind, searched with one potential, a second search with twice the tries found a path more than 0.1 eV lower, or one with no barrier, in 16, where barriers averaged 0.9 eV. Three slower ones hadn't ended, and neither search can find a mechanism that wasn't among its routes.", "On our structures, mostly of non-metals, VASP's single points repeated 133 of r²SCAN+rVV10's barriers to 0.008 eV on average (1% of their mean size), and 159 reaction energies to 0.012 eV (1%). A finer k-mesh moved such values by under 0.01 eV on average (under 1%), and by 0.17 eV at most.", "Energies are electronic ones, extrapolated to no smearing, with no zero-point, thermal or entropy terms and no spin–orbit coupling. They hold for this slab and coverage, and the slab's size wasn't varied for this case."], "reacting_bonds": {"site_and_mechanism": "at a SiH bonded to three Ge, with that group's own hydrogen", "bonds_to_form": ["H77–Cl83", "Ti81–Si53"], "bonds_to_break": ["Si53–H77"], "bonds_free_to_break_or_stay": ["Ti81–Cl83"]}, "outcome": "One saddle was found on the path.", "values": [{"quantity": "barrier", "definition": "The energy of the saddle less that of the path's start.", "eV": {"r²SCAN+rVV10": 1.53, "CCSD(T) on a cluster": 1.65, "HSE06-D3(BJ)": 1.44, "rev-vdW-DF2": 1.47, "RPBE": 1.66, "ωB97M-V on a cluster": 1.66}, "agreement": "The slab's 3 methods with dispersion span 0.09 eV, or 6% of r²SCAN+rVV10's value.", "zero_point_term_to_add_eV": {"r²SCAN+rVV10": -0.08}}, {"quantity": "saddle's energy from the gas", "definition": "The energy of the saddle less that of the reactants apart. It's negative where the saddle lies below the gas's level.", "eV": {"r²SCAN+rVV10": 1.13, "CCSD(T) on a cluster": 1.08, "HSE06-D3(BJ)": 0.84, "rev-vdW-DF2": 1.13, "RPBE": 2.16, "ωB97M-V on a cluster": 1.09}, "agreement": "The slab's 3 methods with dispersion agree on the sign, and span 0.29 eV, or 26% of r²SCAN+rVV10's value. RPBE, without dispersion, has the same sign as r²SCAN+rVV10.", "zero_point_term_to_add_eV": {"r²SCAN+rVV10": -0.07}}, {"quantity": "reverse barrier", "definition": "The energy of the saddle less that of the path's end.", "eV": {"r²SCAN+rVV10": 0.26, "CCSD(T) on a cluster": 0.46, "HSE06-D3(BJ)": 0.31, "rev-vdW-DF2": 0.25, "RPBE": 0.25, "ωB97M-V on a cluster": 0.5}, "agreement": "The slab's 3 methods with dispersion span 0.06 eV, or 23% of r²SCAN+rVV10's value.", "zero_point_term_to_add_eV": {"r²SCAN+rVV10": -0.07}}, {"quantity": "largest rise", "definition": "Each method's own largest rise from one state to a later one, between the reactants and the products, among the states that it calculated. In r²SCAN+rVV10 it's from the path's start to the saddle.", "eV": {"r²SCAN+rVV10": 1.53, "CCSD(T) on a cluster": 1.65, "HSE06-D3(BJ)": 1.44, "rev-vdW-DF2": 1.47, "RPBE": 2.16, "ωB97M-V on a cluster": 1.66}, "agreement": "The slab's 3 methods with dispersion span 0.09 eV, or 6% of r²SCAN+rVV10's value.", "zero_point_term_to_add_eV": {"r²SCAN+rVV10": -0.08}}, {"quantity": "adsorption energy", "definition": "The energy of the path's start less that of the reactants apart. It's negative where the gas binds, before it reacts. Only places near the reacting sites were searched.", "eV": {"r²SCAN+rVV10": -0.39, "CCSD(T) on a cluster": -0.56, "HSE06-D3(BJ)": -0.61, "rev-vdW-DF2": -0.34, "RPBE": 0.5, "ωB97M-V on a cluster": -0.56}, "agreement": "The slab's 3 methods with dispersion agree on the sign, and span 0.27 eV, or 69% of r²SCAN+rVV10's value. RPBE, without dispersion, has the opposite sign to r²SCAN+rVV10.", "zero_point_term_to_add_eV": {"r²SCAN+rVV10": 0.02}}, {"quantity": "reaction energy", "definition": "The energy of the products apart less that of the reactants apart. It's negative where the step releases energy. The surface after was relaxed from this path's end, and may not be in its lowest form.", "eV": {"r²SCAN+rVV10": 1.08, "CCSD(T) on a cluster": 0.8, "HSE06-D3(BJ)": 0.72, "rev-vdW-DF2": 1.03, "RPBE": 1.51, "ωB97M-V on a cluster": 0.8}, "agreement": "The slab's 3 methods with dispersion agree on the sign, and span 0.36 eV, or 33% of r²SCAN+rVV10's value. RPBE, without dispersion, has the same sign as r²SCAN+rVV10.", "zero_point_term_to_add_eV": {"r²SCAN+rVV10": -0.05}}, {"quantity": "reaction energy before anything leaves", "definition": "The energy of the path's end less that of the reactants apart.", "eV": {"r²SCAN+rVV10": 0.87, "CCSD(T) on a cluster": 0.63, "HSE06-D3(BJ)": 0.52, "rev-vdW-DF2": 0.88, "RPBE": 1.9, "ωB97M-V on a cluster": 0.6}, "agreement": "The slab's 3 methods with dispersion agree on the sign, and span 0.36 eV, or 41% of r²SCAN+rVV10's value. RPBE, without dispersion, has the same sign as r²SCAN+rVV10.", "zero_point_term_to_add_eV": {"r²SCAN+rVV10": 0.01}}, {"quantity": "desorption energy of what leaves", "definition": "The energy of the products apart less that of the path's end. It includes the surface's relaxation afterwards, and no barrier to it was searched for.", "eV": {"r²SCAN+rVV10": 0.21, "CCSD(T) on a cluster": 0.17, "HSE06-D3(BJ)": 0.19, "rev-vdW-DF2": 0.15, "RPBE": -0.39, "ωB97M-V on a cluster": 0.21}, "agreement": "The slab's 3 methods with dispersion agree on the sign, and span 0.06 eV, or 29% of r²SCAN+rVV10's value. RPBE, without dispersion, has the opposite sign to r²SCAN+rVV10.", "zero_point_term_to_add_eV": {"r²SCAN+rVV10": -0.05}}], "rate_constants": {"about": "log₁₀ of rates in s⁻¹ over one saddle at one site, by harmonic transition-state theory. Each takes its method's energies, and r²SCAN+rVV10's quantum vibrations of the atoms that the zero-point terms cover, with those under 50 cm⁻¹ raised to that. The spread is that of the methods with dispersion. It isn't the whole error, since tunnelling, other paths, anharmonic motion and the other atoms' entropy are left out. None is given where a barrier is too low for the theory, or from a molecule that the method binds by under 3kT. They haven't been checked against measurements, and aren't rates of growth or etching.", "tables": [{"of": "From the gas over the saddle. It's for a free site and an ideal gas at 1 Torr, and holds while adsorbed molecules mostly desorb again. None is given where they would mostly fill the site.", "rates": [{"celsius": 100, "log10_per_second": {"r²SCAN+rVV10": -13.6, "CCSD(T) on a cluster": -12.9, "HSE06-D3(BJ)": -9.6, "rev-vdW-DF2": -13.5, "RPBE": -27.4, "ωB97M-V on a cluster": -13.1}, "spread_in_decades": 4.0}, {"celsius": 200, "log10_per_second": {"r²SCAN+rVV10": -10.3, "CCSD(T) on a cluster": -9.7, "HSE06-D3(BJ)": -7.1, "rev-vdW-DF2": -10.3, "RPBE": -21.2, "ωB97M-V on a cluster": -9.9}, "spread_in_decades": 3.2}, {"celsius": 300, "log10_per_second": {"r²SCAN+rVV10": -8.1, "CCSD(T) on a cluster": -7.7, "HSE06-D3(BJ)": -5.5, "rev-vdW-DF2": -8.1, "RPBE": -17.1, "ωB97M-V on a cluster": -7.8}, "spread_in_decades": 2.6}, {"celsius": 400, "log10_per_second": {"r²SCAN+rVV10": -6.5, "CCSD(T) on a cluster": -6.2, "HSE06-D3(BJ)": -4.3, "rev-vdW-DF2": -6.5, "RPBE": -14.2, "ωB97M-V on a cluster": -6.2}, "spread_in_decades": 2.2}]}, {"of": "From the path's start over the saddle. The molecule can desorb instead, so this doesn't rank gases by how readily they react.", "rates": [{"celsius": 100, "log10_per_second": {"r²SCAN+rVV10": -7.0, "CCSD(T) on a cluster": -8.6, "HSE06-D3(BJ)": -5.8, "rev-vdW-DF2": -6.3, "RPBE": null, "ωB97M-V on a cluster": -8.7}, "spread_in_decades": 2.9}, {"celsius": 200, "log10_per_second": {"r²SCAN+rVV10": -2.8, "CCSD(T) on a cluster": -4.0, "HSE06-D3(BJ)": -1.9, "rev-vdW-DF2": -2.2, "RPBE": null, "ωB97M-V on a cluster": -4.2}, "spread_in_decades": 2.3}, {"celsius": 300, "log10_per_second": {"r²SCAN+rVV10": 0.0, "CCSD(T) on a cluster": -1.0, "HSE06-D3(BJ)": 0.7, "rev-vdW-DF2": 0.5, "RPBE": null, "ωB97M-V on a cluster": -1.2}, "spread_in_decades": 1.9}, {"celsius": 400, "log10_per_second": {"r²SCAN+rVV10": 1.9, "CCSD(T) on a cluster": 1.0, "HSE06-D3(BJ)": 2.6, "rev-vdW-DF2": 2.3, "RPBE": null, "ωB97M-V on a cluster": 0.9}, "spread_in_decades": 1.7}]}, {"of": "Backwards from the path's end over the saddle. The molecule can desorb instead, so this doesn't rank gases by how readily they react.", "rates": [{"celsius": 100, "log10_per_second": {"r²SCAN+rVV10": 9.9, "CCSD(T) on a cluster": 7.2, "HSE06-D3(BJ)": 9.2, "rev-vdW-DF2": 10.0, "RPBE": null, "ωB97M-V on a cluster": 6.7}, "spread_in_decades": 3.3}, {"celsius": 200, "log10_per_second": {"r²SCAN+rVV10": 10.5, "CCSD(T) on a cluster": null, "HSE06-D3(BJ)": 9.9, "rev-vdW-DF2": null, "RPBE": null, "ωB97M-V on a cluster": 7.9}}, {"celsius": 300, "log10_per_second": {"r²SCAN+rVV10": 10.8, "CCSD(T) on a cluster": null, "HSE06-D3(BJ)": null, "rev-vdW-DF2": null, "RPBE": null, "ωB97M-V on a cluster": 8.8}}]}]}, "notes": ["A separate search over sites and conformers found no product of this equation alone that lies more than 0.05 eV below this path's."], "states": {"about": "All of these are r²SCAN+rVV10's, unless a key names another method. An atom's number is its place in the cell, and a bonded neighbour is any atom within about 1.3 times the sum of the covalent radii, which at a saddle can be a mere contact. Energies count from the surface before the step, with any arriving gas far away. An imaginary wavenumber is from DFT's curvature along a direction that the optimiser's model gave, so its size is a lower limit. Stiff vibrations are the harmonic ones above 1300 cm⁻¹, of the atoms around the reacting bonds alone. Bader's charges are left out where their basins were doubtful, and on a slab with covalent bonds between like atoms, where their signs can mislead. Löwdin's are on another scale, and are too positive by the electrons that their orbitals miss, as their mean shows. A slab's gap and edges are those of the whole thin slab at its k-points, surface states and underside included, so they aren't the material's own. Those points omit Γ, so they can overstate even the slab's gap, and serve only to compare states. Where a molecule has no bound empty level, its LUMO is a state of its box. The dipole is the whole cell's, and is positive where its positive end is on top.", "in_order": [{"state": "the surface before the step", "is": "a minimum", "lengths_Å": {"Si53–H77": 1.49}, "stiff_vibrations_per_cm": [2062, 2160], "bonded_neighbours_Å": {"Si53": "H77 1.49, Ge46 2.38, Ge45 2.39, Ge50 2.44", "H77": "Si53 1.49"}, "loewdin_charges_e": {"Si53": 0.23, "H77": -0.05, "mean of all atoms": 0.03}, "gap_eV": {"r²SCAN+rVV10": 1.68, "HSE06-D3(BJ)": 2.07}, "band_edges_from_the_vacuum_eV": {"r²SCAN+rVV10": {"highest_filled": -5.06, "lowest_empty": -3.38}, "HSE06-D3(BJ)": {"highest_filled": -5.27, "lowest_empty": -3.2}}, "dipole_e_Å": 0.01}, {"state": "the arriving gas", "is": "a molecule of TiCl₄", "lengths_Å": {"Ti81–Cl83": 2.17}, "bonded_neighbours_Å": {"Ti81": "Cl85 2.17, Cl83 2.17, Cl84 2.17, Cl82 2.17", "Cl83": "Ti81 2.17"}, "loewdin_charges_e": {"Ti81": 1.12, "Cl83": -0.24, "mean of all atoms": 0.03}, "homo_lumo_gap_eV": {"r²SCAN+rVV10": 4.07, "HSE06-D3(BJ)": 5.11}}, {"state": "the path's start", "is": "a minimum", "energy_eV": -0.39, "lengths_Å": {"H77–Cl83": 2.97, "Ti81–Si53": 4.19, "Si53–H77": 1.49, "Ti81–Cl83": 2.18}, "stiff_vibrations_per_cm": [2061, 2163], "bonded_neighbours_Å": {"Si53": "H77 1.49, Ge46 2.38, Ge45 2.39, Ge50 2.43", "H77": "Si53 1.49", "Ti81": "Cl85 2.17, Cl84 2.17, Cl83 2.18, Cl82 2.18", "Cl83": "Ti81 2.18"}, "loewdin_charges_e": {"Si53": 0.24, "H77": -0.09, "Ti81": 1.11, "Cl83": -0.25, "mean of all atoms": 0.03}, "gap_eV": {"r²SCAN+rVV10": 0.58, "HSE06-D3(BJ)": 1.19}, "dipole_e_Å": -0.06}, {"state": "the saddle", "is": "a saddle", "energy_eV": 1.13, "lengths_Å": {"H77–Cl83": 1.39, "Ti81–Si53": 2.66, "Si53–H77": 2.07, "Ti81–Cl83": 2.67}, "angles_deg": {"Si53–H77–Cl83": 160, "Ti81–Cl83–H77": 61, "H77–Si53–Ti81": 58, "Cl83–Ti81–Si53": 79}, "imaginary_wavenumber_per_cm": 221, "stiff_vibrations_per_cm": [1668, 2080], "bonded_neighbours_Å": {"Si53": "Ge46 2.41, Ge45 2.44, Ge50 2.45, Ti81 2.66", "H77": "Cl83 1.39", "Ti81": "Cl85 2.20, Cl84 2.20, Cl82 2.20, Cl83 2.67, Si53 2.66", "Cl83": "H77 1.39, Ti81 2.67"}, "loewdin_charges_e": {"Si53": -0.09, "H77": 0.18, "Ti81": 1.06, "Cl83": -0.15, "mean of all atoms": 0.03}, "gap_eV": {"r²SCAN+rVV10": 0.94, "HSE06-D3(BJ)": 1.67}, "dipole_e_Å": -0.29}, {"state": "the path's end", "is": "a minimum", "energy_eV": 0.87, "lengths_Å": {"H77–Cl83": 1.31, "Ti81–Si53": 2.56, "Si53–H77": 3.6, "Ti81–Cl83": 2.82}, "stiff_vibrations_per_cm": [2076, 2453], "bonded_neighbours_Å": {"Si53": "Ge46 2.40, Ge45 2.41, Ge50 2.46, Ti81 2.56", "H77": "Cl83 1.31", "Ti81": "Cl84 2.19, Cl85 2.21, Cl82 2.22, Cl83 2.82, Si53 2.56", "Cl83": "H77 1.31, Ti81 2.82"}, "loewdin_charges_e": {"Si53": -0.07, "H77": 0.25, "Ti81": 1.05, "Cl83": -0.11, "mean of all atoms": 0.03}, "gap_eV": {"r²SCAN+rVV10": 1.0, "HSE06-D3(BJ)": 1.74}, "dipole_e_Å": -0.23}, {"state": "the surface after the step", "is": "a minimum", "lengths_Å": {"Ti81–Si53": 2.52}, "stiff_vibrations_per_cm": [2071], "bonded_neighbours_Å": {"Si53": "Ge46 2.40, Ge45 2.41, Ge50 2.46, Ti81 2.52", "Ti81": "Cl85 2.18, Cl82 2.19, Cl84 2.19, Si53 2.52"}, "loewdin_charges_e": {"Si53": -0.09, "Ti81": 1.06, "mean of all atoms": 0.03}, "gap_eV": {"r²SCAN+rVV10": 1.02, "HSE06-D3(BJ)": 1.7}, "band_edges_from_the_vacuum_eV": {"r²SCAN+rVV10": {"highest_filled": -5.31, "lowest_empty": -4.29}, "HSE06-D3(BJ)": {"highest_filled": -5.52, "lowest_empty": -3.83}}, "dipole_e_Å": -0.15}, {"state": "the leaving gas", "is": "a molecule of HCl", "lengths_Å": {"H77–Cl83": 1.28}, "stiff_vibrations_per_cm": [2972], "bonded_neighbours_Å": {"H77": "Cl83 1.28", "Cl83": "H77 1.28"}, "loewdin_charges_e": {"H77": 0.28, "Cl83": -0.19, "mean of all atoms": 0.05}, "homo_lumo_gap_eV": {"r²SCAN+rVV10": 7.77, "HSE06-D3(BJ)": 8.29}}]}, "structures": {"about": "Positions in Å of the reacting groups and the atoms that hold them, with the vacuum along +z. The slab is periodic in its plane, so two bonded atoms may be printed a cell apart. The minima and saddles are r²SCAN+rVV10's.", "the path's start": "Ge45 9.63 4.24 13.87; Ge46 12.35 6.99 13.93; Ge50 8.77 7.81 15.10; Si53 10.49 6.09 15.12; H77 10.79 5.75 16.54; Ti81 12.37 4.22 18.36; Cl82 13.73 5.44 17.15; Cl83 11.11 2.87 17.20; Cl84 11.12 5.52 19.57; Cl85 13.56 3.01 19.71", "the saddle": "Ge45 9.61 4.24 13.83; Ge46 12.35 6.98 13.95; Ge50 8.75 7.79 15.12; Si53 10.49 6.07 15.19; H77 10.73 4.21 16.06; Ti81 11.37 5.78 17.68; Cl82 13.55 5.49 17.79; Cl83 11.21 3.23 16.91; Cl84 11.19 7.97 17.82; Cl85 9.98 5.18 19.27", "the path's end": "Ge45 9.64 4.26 13.85; Ge46 12.34 6.99 13.94; Ge50 8.77 7.79 15.11; Si53 10.51 6.06 15.19; H77 9.77 2.94 16.83; Ti81 11.14 5.76 17.66; Cl82 13.28 5.22 17.88; Cl83 11.07 3.02 17.00; Cl84 11.18 7.94 17.96; Cl85 9.35 5.18 18.82"}, "run_times": ["search for the step's paths with the learned potential PET-MAD and D3(BJ) (85 atoms): 1,384 s on 16 vCPUs (AMD EPYC).", "first guesses at the step's saddles with the learned potential PET-MAD and D3(BJ) (85 atoms): 320 s on 16 vCPUs (AMD EPYC).", "searches for saddles and their ends with a learned potential, and not DFT, 3 runs (85 atoms): 22 to 71 s each on one shared H100.", "turning groups about their bonds, with no energies: 2 s on 4 vCPUs (AMD EPYC).", "relaxations with a learned potential, and not DFT, 2 runs (83 to 85 atoms): 16 to 23 s each on one shared H100.", "checks of the proposed structures with the learned potential PET-MAD and D3(BJ), 2 runs (85 atoms): 23 to 63 s each on 8 vCPUs (AMD EPYC).", "r²SCAN+rVV10 relaxation in our DFT code, with the learned potential PET-MAD choosing the steps, 9 runs (80 to 85 atoms): 61 to 178 s each on 16 vCPUs (AMD EPYC, Intel Xeon).", "r²SCAN+rVV10 single point in our DFT code, with a search for lower electronic states, 12 runs (80 to 85 atoms): 95 to 666 s each on 16 vCPUs (AMD EPYC, Intel Xeon).", "r²SCAN+rVV10 relaxation of a molecule in our DFT code, with the learned potential PET-MAD choosing the steps, 2 runs (2 to 5 atoms): 15 to 21 s each on 8 vCPUs (AMD EPYC, Intel Xeon).", "r²SCAN+rVV10 single point of a molecule in our DFT code, with a search for lower electronic states, 2 runs (2 to 5 atoms): 13 to 28 s each on 8 vCPUs (AMD EPYC).", "r²SCAN+rVV10 search for saddles and their ends in our DFT code, with the learned potential PET-MAD choosing the steps (85 atoms): 2,048 s on 16 vCPUs (AMD EPYC).", "search for the lowest product with the learned potential PET-MAD and D3(BJ) (85 atoms): 127 s on 16 vCPUs (AMD EPYC).", "rev-vdW-DF2 single point of a molecule in our DFT code, with a search for lower electronic states, 2 runs (2 to 5 atoms): 11 to 15 s each on 8 vCPUs (AMD EPYC).", "RPBE single point of a molecule in our DFT code, with a search for lower electronic states, 2 runs (2 to 5 atoms): 6 to 8 s each on 8 vCPUs (AMD EPYC).", "HSE06-D3(BJ) single point of a molecule in our DFT code, with a search for lower electronic states, 2 runs (2 to 5 atoms): 10 to 17 s each on 8 vCPUs (AMD EPYC).", "rev-vdW-DF2 single point in our DFT code, with a search for lower electronic states (80 atoms): 52 s on 16 vCPUs (AMD EPYC).", "RPBE single point in our DFT code, with a search for lower electronic states (80 atoms): 60 s on 16 vCPUs (AMD EPYC).", "HSE06-D3(BJ) single point in our DFT code, with a search for lower electronic states (80 atoms): 22 s on one H200.", "rev-vdW-DF2 single points on 4 structures in our DFT code, with a search for lower electronic states (85 atoms): 365 s on 16 vCPUs (AMD EPYC).", "RPBE single points on 4 structures in our DFT code, with a search for lower electronic states (85 atoms): 990 s on 16 vCPUs (Intel Xeon).", "HSE06-D3(BJ) single points on 4 structures in our DFT code, with a search for lower electronic states (85 atoms): 1,664 s on 16 vCPUs (AMD EPYC).", "r²SCAN+rVV10 force constants by finite differences in our DFT code, 5 runs (80 to 85 atoms): 477 to 1,516 s each on 16 vCPUs (AMD EPYC, Intel Xeon).", "r²SCAN+rVV10 force constants by finite differences in our DFT code, 2 runs (2 to 5 atoms): 21 to 82 s each on 8 vCPUs (AMD EPYC).", "single points of a molecule or a capped cluster in HSE06-D3(BJ), ωB97M-V, r²SCAN+rVV10, in a triple-zeta basis, in our DFT code, 7 runs (2 to 19 atoms): 8 to 111 s each on 8 vCPUs (AMD EPYC, AMD EPYC 9755, Intel Xeon).", "CCSD(T) of a molecule or a capped cluster in a triple-zeta basis, with MP2 in a quadruple-zeta one, in our DFT code, 2 runs (5 to 14 atoms): 35 to 40 s each on 16 vCPUs (AMD EPYC, Intel Xeon).", "CCSD(T) of a molecule or a capped cluster in a triple-zeta basis, with MP2 in a quadruple-zeta one, in our DFT code, 4 runs (17 to 19 atoms): 68 to 312 s each on 32 vCPUs (AMD EPYC, Intel Xeon).", "CCSD(T) of a molecule or a capped cluster in a triple-zeta basis, with MP2 in a quadruple-zeta one, in our DFT code (2 atoms): 3 s on 8 vCPUs (AMD EPYC)."]}